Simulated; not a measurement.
{"formula": "C18H12F2O6", "space_group": "P2_1/c", "property": "spin–orbit splittings at the band edges", "method": {"name": "r²SCAN with spin–orbit coupling", "program": "dft", "known_error": "In our tests on 11 semiconductors with no atom heavier than tellurium, r²SCAN's split-off energies were typically 5% under the measured ones (in Carrier and Wei, arXiv:cond-mat/0403409), while its gaps are usually too narrow, and its spin splittings have had only one test against measurement (Sakano et al., arXiv:1205.3005)."}, "notes": ["The bands, and so the gap, were made self-consistent with spin–orbit coupling, with no atom moved.", "The crystal has an inversion, which with time reversal keeps every level twofold, so no band's spins are split.", "Coordinates of k are in the reciprocal axes of the conventional cell.", "The remaining notes are on the crystal's structure and ground state.", "In a crystal of molecules, the gap in r²SCAN+rVV10 was typically 35 to 45% narrower than by G₀W₀ in our tests."], "structure": {"cell": {"a": 14.035, "b": 3.866, "c": 13.812, "beta": 99.56}, "sites": [["C", "4e", 0.017, 0.0663, 0.4673], ["C", "4e", 0.0525, 0.2301, 0.3862], ["C", "4e", 0.1676, 0.1422, 0.2852], ["C", "4e", 0.246, 0.5892, 0.6067], ["C", "4e", 0.2918, 0.0397, 0.196], ["C", "4e", 0.2892, 0.5403, 0.5243], ["C", "4e", 0.3796, 0.2102, 0.2064], ["C", "4e", 0.3764, 0.1335, 0.035], ["C", "4e", 0.4235, 0.2434, 0.6242], ["H", "4e", -0.002, 0.2195, 0.3201], ["H", "4e", 0.0724, 0.0013, 0.9029], ["H", "4e", 0.1789, 0.7315, 0.6021], ["H", "4e", 0.2571, 0.6418, 0.4534], ["H", "4e", 0.4123, 0.1899, 0.7774], ["H", "4e", 0.4917, 0.1099, 0.6282], ["O", "4e", 0.1255, 0.1612, 0.7252], ["O", "4e", 0.1384, 0.0458, 0.3685], ["O", "4e", 0.2517, 0.5165, 0.7815], ["F", "4e", 0.4173, 0.1858, 0.9542]], "relaxed_in": "r²SCAN+rVV10", "starting_structure": "a measured one from the Crystallography Open Database"}, "values": {"r²SCAN_gap_without_the_coupling_eV": 4.08, "r²SCAN_gap_with_the_coupling_eV": 4.08, "valence_top_at": "zone-boundary point k = (0.5, 0, 0)", "conduction_bottom_at": "zone-boundary point k = (0.5, 0, 0)", "valence_spin_splitting_meV": 0, "valence_spin_splitting_coefficient_α_eV_Å": 0, "conduction_spin_splitting_meV": 0, "conduction_spin_splitting_coefficient_α_eV_Å": 0}, "ground_state": {"method": "r²SCAN+rVV10", "program": "dft", "energy_above_hull_meV_per_atom": 331, "magnetic_order": "none"}, "notes_on_the_results": {"notes": ["Without the coupling, neither edge is a threefold level that lies clear of the other bands, so no split-off energy is given.", "The remaining notes are on the crystal's structure and ground state.", "Its volume ends 6% smaller than in the measured structure from which it began. The calculation leaves out thermal and zero-point expansion."]}, "run_times": {"this_property": ["r²SCAN single point, 2 runs (76 atoms): 5 s (18 k-points) and 31 s (60 k-points) on 16 vCPUs.", "r²SCAN single point with band energies, 2 runs (76 atoms, 18 k-points): 6 s (bands at 5 k-points) and 17 s (bands at 39 k-points) on 16 vCPUs (AMD EPYC).", "r²SCAN+SOC single point with band energies (76 atoms, 18 k-points, with a search for the band edges over many further k-points): 60 s on 16 vCPUs (Intel Xeon).", "Together these used 32 vCPU-minutes."]}}